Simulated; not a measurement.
{"formula": "C10H5BrF6O3S", "space_group": "P-1", "property": "effective masses", "method": {"name": "r²SCAN+rVV10 without spin–orbit coupling or phonons, as the bare bands' conductivity masses, averaged over each edge's carriers at 300 K", "program": "The DFT code and BoltzTraP2 26.3.1"}, "notes": ["A carrier's mass is the harmonic mean over directions.", "The distance to the next band is the least at one k-point, among the states within 0.1 eV of the edge.", "A density-of-states mass gives the effective density of states at 300 K, and can lie under the conductivity mass where a band isn't parabolic.", "Values are capped at 50 mₑ. A heavier mass is only rough, and the interpolation's noise can make it far too light.", "Coordinates of k are in the reciprocal axes of the conventional cell.", "The remaining notes are on the crystal's structure and ground state.", "In a crystal of molecules, the gap in r²SCAN+rVV10 was typically 35 to 45% narrower than by G₀W₀ in our tests."], "values": {"electron_mass_mₑ": 9.9, "electron_masses_by_direction_mₑ": {"along b": 4.2, "at 16° from c": 19, "at 14° from the normal to the bc plane": "over 50"}, "electron_density_of_states_mass_mₑ": 9.3, "effective_density_of_conduction_states_at_300_K_per_cm3": 7.1e+20, "conduction_bottom_at": "Γ", "distance_to_the_next_conduction_band_eV": 0.23, "hole_mass_mₑ": 9.6, "hole_masses_by_direction_mₑ": {"at 14° from b": 4.2, "at 15° from the normal to the bc plane": 14, "normal to the ab plane": "over 50"}, "hole_density_of_states_mass_mₑ": 8.1, "effective_density_of_valence_states_at_300_K_per_cm3": 5.7e+20, "valence_top_at": "zone-boundary point k = (0, 0.5, −0.5)", "distance_to_the_next_valence_band_eV": 0.14}, "structure": {"cell": {"a": 7.558, "b": 7.813, "c": 10.796, "alpha": 99.06, "beta": 95.08, "gamma": 101.4}, "sites": [["C", "2i", 0.0446, 0.1712, 0.4151], ["C", "2i", 0.0381, 0.6755, 0.3908], ["C", "2i", 0.0768, 0.7499, 0.5198], ["C", "2i", 0.129, 0.3131, 0.672], ["C", "2i", 0.162, 0.5786, 0.3294], ["C", "2i", 0.2095, 0.1637, 0.4796], ["C", "2i", 0.1958, 0.564, 0.2097], ["C", "2i", 0.2511, 0.2334, 0.608], ["C", "2i", 0.2533, 0.8323, 0.958], ["C", "2i", 0.321, 0.4546, 0.1539], ["H", "2i", -0.0095, 0.8864, 0.6841], ["H", "2i", 0.1641, 0.3714, 0.7711], ["H", "2i", 0.2355, 0.5079, 0.3875], ["H", "2i", 0.3041, 0.1005, 0.4292], ["H", "2i", 0.3788, 0.2253, 0.6584], ["O", "2i", 0.0435, 0.9404, 0.1241], ["O", "2i", 0.1165, 0.6475, 0.1211], ["O", "2i", 0.3558, 0.92, 0.2086], ["S", "2i", 0.1935, 0.8559, 0.1223], ["Br", "2i", 0.3069, 0.7547, 0.6082], ["F", "2i", 0.1064, 0.7495, 0.8787], ["F", "2i", 0.2475, 0.3587, 0.0402], ["F", "2i", 0.3138, 0.9927, 0.9336], ["F", "2i", 0.3605, 0.3425, 0.2289], ["F", "2i", 0.381, 0.7385, 0.9468], ["F", "2i", 0.4794, 0.5577, 0.1367]], "relaxed_in": "r²SCAN+rVV10", "starting_structure": "a measured one from the Crystallography Open Database"}, "ground_state": {"method": "r²SCAN+rVV10", "program": "dft", "energy_above_hull_meV_per_atom": 299, "magnetic_order": "none"}, "notes_on_the_results": {"notes": ["Electrons, whose edge lies at Γ: 4.15 mₑ along b, 19.2 at 16° from c and 110 at 14° from the normal to the bc plane, with a harmonic mean of 9.92. Their density-of-states mass, with all bands and valleys, is 9.26 mₑ. At the edge's own wavevector, the next band lies 0.46 eV higher. Among the states within 0.1 eV of the edge, that vertical distance falls to about 0.23 eV.", "Holes, whose edge lies at the zone-boundary point k = (0, 0.5, −0.5): 4.17 mₑ at 14° from b, 13.8 at 15° from the normal to the bc plane and 4900 normal to the ab plane, with a harmonic mean of 9.61. Their density-of-states mass, with all bands and valleys, is 8.05 mₑ. At the edge's own wavevector, the next band lies 0.31 eV lower. Among the states within 0.1 eV of the edge, that vertical distance falls to about 0.14 eV.", "The remaining notes are on the crystal's structure and ground state.", "Its volume ends 11% smaller and its cell's b ends 7% shorter than in the measured structure from which it began. The calculation leaves out thermal and zero-point expansion."], "on_the_method": {"known_error": "We have no test on crystals of molecules or on bands as narrow as its electrons' and holes', whose masses depend strongly on the functional, and whose real carriers often hop as small polarons."}}, "run_times": {"this_property": ["r²SCAN+rVV10 single point with band energies, 4 runs (52 atoms, 18 k-points): from 37 s (bands at 51 k-points) to 2.0 min (bands at 320 k-points) on 16 vCPUs (Intel Xeon), summing to 5.4 min.", "BoltzTraP2, band interpolation and Boltzmann transport (52 atoms, 5 bands, 313 irreducible k-points): 4 s on 4 vCPUs (AMD EPYC).", "Together these used 86 vCPU-minutes."]}}